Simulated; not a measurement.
{"fragment": "Ti(C2H4)(CH3)Cl2", "formula": "TiC3H7Cl2", "face": "γ-TiAl(110)", "about": "Part of a network of reactions for the thermal atomic layer deposition of TiAl on itself. The slab was cut from the crystal at rev-vdW-DF2's lattice (a = 2.808, c = 4.064 Å), and is 8.4 Å thick, with its lowest 57% of atoms held and Al outermost. Its indices are those of the usual four-atom cell, whose a is √2 times that one. In rev-vdW-DF2 it had the lowest surface energy, by only 1 to 3%, of 8 endings of 5 low-index faces that aren't polar, each in its smallest cell, at chemical potentials midway between those of the film's equilibria with its two neighbouring solids. In rev-vdW-DF2's tests of this slab with Cl, CO and an adatom, a finer k-mesh than the energies' moved an energy of adsorption by up to 0.02 eV (1.3%), a wider cell (where the site was the same) by 0.02 eV (1.4%), and more held layers by 0.09 eV (6.0%), where the percentages are of those energies' mean size. The film is taken to be this form of the crystal, though it may grow in another, or be amorphous. The clean slab has no moment in rev-vdW-DF2, but r²SCAN+rVV10 has a magnetic state that is 5 meV an atom lower, which isn't used.", "method": "Plane-wave PAW DFT. rev-vdW-DF2 made the structures and vibrations, from starts that learned potentials proposed, and r²SCAN+rVV10, optB88-vdW and RPBE are single points on those structures. optB88-vdW is close kin to rev-vdW-DF2, so their agreement shows little, and RPBE has no dispersion, so it binds large fragments too weakly. A star marks what is adsorbed. Each fragment is alone in its cell on a clean face, where a film that grows is crowded and rough. Energies are electronic, with no zero-point energy unless they say so. The slab is Al48Ti36, with its lowest 48 atoms held, in a cell of 1.37 nm² by 25 Å, with a dipole correction. Its k-mesh is 2×2 shifted for structures and 3×3 for energies, which are extrapolated from a Gaussian smearing of 0.2 eV. Each energy had a search for lower electronic states. rev-vdW-DF2's also tested for a magnet, and the other methods have spin only where it found one. Free molecules and solids were relaxed in rev-vdW-DF2 too, in cells and meshes of their own, and each method has one cutoff for them and the slab. Atoms count as bonded within 1.22 times the sum of their covalent radii plus 0.1 Å, and hollows of different stacking aren't told apart. Wavenumbers are with the slab held still, so by the reduced mass the stretch of a bond to one of its atoms is too low, by up to about half where that atom is much the lighter.", "search": "The learned potential PET-MAD relaxed 112 starts, which were made by docking it at random sites. It then tried 96 changes to the lowest. Another learned potential relaxed 144 more starts. DFT relaxed 5 of the proposed structures.", "known_errors": ["Against 9 binding energies of H, O and small molecules on Ru, Rh and Ir, derived from measurements, the mean absolute error was 0.33 eV (29% of the mean size) in rev-vdW-DF2, 0.49 (43%) in r²SCAN+rVV10, 0.33 (29%) in optB88-vdW and 0.29 (25%) in RPBE. In rev-vdW-DF2, all of them were too strong. RPBE's error is mostly that of NH₃ and two alkanes, which it binds too weakly or not at all. In rev-vdW-DF2, 7 differences between them of over 0.2 eV (0.61 on average) were 25% off, and 100% had the right sign. So rev-vdW-DF2 missed our pass mark (0.2 eV and 25%, with differences under 50% off and 85% right in sign). Trends between faces are barely tested. No measured case had a halogen, a precursor or a large ligand, or was on Mo or a compound.", "In all 26 whole reactions that were checked against tabulated enthalpies (of metal halides, carbonyls and RuO₄), all four methods put the way from the gaseous precursor to the film too far uphill, by a mean 1.6 to 1.9 eV a molecule (47% to 57% of the mean size). Their spread doesn't show this error, and how it's shared among the steps is unknown.", "A random 75 early fragments were searched again, about three times as hard and from another seed. In rev-vdW-DF2 that found a state over 0.1 eV lower (3% of a mean formation energy) in 6 of them, by at most 0.8 eV. The larger ones among them had had about 50 to 65 starts on PET-MAD, where later ones have 112."], "first_starts_that_became_something_else_on_PET-MAD": {"Ti(C2H4)(CH3)Cl* + Cl*": 11, "Ti(C2H2)(CH3)Cl2* + 2 H*": 2, "Ti(C2H4)Cl2* + CH3*": 1, "TiH(CH2CH)(CH3)Cl2*": 1, "others": 1}, "formation_energy_eV": {"reaction": "Ti(solid) + 3 CH4(g) + 2 HCl(g) → Ti(C2H4)(CH3)Cl2* + 3.5 H2(g)", "rev-vdW-DF2": -1.93, "r²SCAN+rVV10": -2.05, "optB88-vdW": -2.17, "RPBE": -0.21, "range": "1.96 eV, 123% of their mean size (0.24 eV without RPBE)", "signs": "agree"}, "in_rev-vdW-DF2": {"bonded": "Ti to 4 Al and 1 Ti; C to 1 Al (×3); Cl to 1 Al (×2)", "bonds_to_the_slab_Å": {"Ti1–Al(s)": [2.69, 2.75, 2.93, 2.99], "Ti1–Ti(s)": [2.71], "C2–Al(s)": [2.06], "C5–Al(s)": [2.12], "C8–Al(s)": [2.15], "Cl12–Al(s)": [2.36], "Cl13–Al(s)": [2.37]}, "own_bonds_Å": {"Ti1–C5": 2.39, "C2–C5": 1.54, "Ti1–C8": 2.33, "Ti1–Cl12": 2.49, "Ti1–Cl13": 2.47}, "bader_charge_e": -2.36, "bader_charges_e": {"Ti1": 1.16, "C2": -0.62, "C5": -0.66, "C8": -0.7, "Cl12": -0.78, "Cl13": -0.77}, "work_function_eV": {"clean": 4.29, "with_it": 4.34}, "d_band_centre_of_the_bonded_atoms_when_clean_eV": 1.13, "largest_move_of_a_slab_atom_Å": 0.16, "poses_and_their_eV_above_it_on_the_structures_mesh": [["Ti to 4 Al and 1 Ti; C to 1 Al (×3); Cl to 1 Al (×2)", 0.0], ["Ti to 4 Al and 1 Ti; C to 1 Al (×2); Cl to 1 Al (×2)", 0.37], ["Ti to 4 Al and 1 Ti; C to 1 Al (×3); Cl to 1 Al (×2)", 0.43]], "structure_Å": "Ti1 0.00 0.00 1.46; C2 1.51 3.18 1.96; H3 0.48 3.50 2.18; H4 2.19 3.67 2.68; C5 1.62 1.65 2.08; H6 2.64 1.34 2.35; H7 1.00 1.29 2.94; C8 1.64 -1.44 2.28; H9 1.20 -0.84 3.11; H10 1.37 -2.48 2.51; H11 2.73 -1.31 2.41; Cl12 -1.54 -1.70 2.41; Cl13 -1.66 1.57 2.38; Ti(s) -0.22 -0.12 -1.24; Al(s) -2.21 -1.54 0.16; Al(s) 1.86 -1.53 0.14; Al(s) -2.26 1.30 0.11; Al(s) 1.91 1.24 0.02; Al(s) 1.89 4.10 0.16"}, "run_times": ["a search for a fragment's poses with the learned potential PET-MAD (97 atoms): 957 s on 16 vCPUs (Intel Xeon).", "relaxations with a learned potential, and not DFT (97 atoms): 37 s on one shared H100.", "rev-vdW-DF2 relaxation of a slab, 6 runs (84 to 97 atoms): 24 to 268 s each on 16 vCPUs (AMD EPYC, Intel Xeon).", "rev-vdW-DF2 single point on a slab, with a search for lower electronic states, 3 runs (84 to 97 atoms): 22 to 1,088 s each on 16 vCPUs (AMD EPYC, Intel Xeon).", "r²SCAN+rVV10 single point on a slab, with a search for lower electronic states, 2 runs (84 to 97 atoms): 85 to 163 s each on 16 vCPUs (AMD EPYC).", "optB88-vdW single point on a slab, with a search for lower electronic states, 2 runs (84 to 97 atoms): 35 to 156 s each on 16 vCPUs (AMD EPYC, Intel Xeon).", "RPBE single point on a slab, with a search for lower electronic states, 2 runs (84 to 97 atoms): 26 to 38 s each on 16 vCPUs (AMD EPYC).", "rev-vdW-DF2 force constants of an adsorbate by finite differences in the DFT code, 3 runs (97 atoms): 563 to 2,527 s each on 16 vCPUs (Intel Xeon)."]}